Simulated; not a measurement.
{"formula": "NaC3H2O3N3·H2O", "space_group": "P-1", "property": "Bader charges", "method": {"name": "r²SCAN+rVV10, with Bader's analysis of the density", "program": "our DFT code", "known_error": "In our tests on over 100 crystals, our DFT code's and VASP's mean charges of an element differed by 0.01 e in the median, and by about 0.3 e at most, in perchlorates, where our DFT code's match a calculation with all the electrons."}, "notes": ["Sites are numbered by element in the order of the structure's list, and are given only where an element's atoms differ by 0.05 e or more.", "A Bader charge is not an oxidation state: in a salt it's usually smaller, and in an alloy it also counts how the atoms share the space.", "Our own script averages the atoms' charges, and gives any maximum of the density on a bond between two like atoms of a non-metal or metalloid to those atoms.", "The remaining notes are on the crystal's structure and ground state.", "The gap in r²SCAN+rVV10 is typically 20 to 30% too narrow, by our tests."], "structure": {"cell": {"a": 3.474, "b": 9.087, "c": 9.129, "alpha": 91.43, "beta": 100.48, "gamma": 91.43}, "sites": [["Na", "2i", 0.1708, 0.3786, 0.3697], ["C", "2i", 0.1945, 0.9934, 0.3028], ["C", "2i", 0.2491, 0.7309, 0.3431], ["C", "2i", 0.3859, 0.8227, 0.1233], ["O", "2i", 0.1244, 0.1184, 0.346], ["O", "2i", 0.2297, 0.6328, 0.4349], ["O", "2i", 0.3999, 0.5825, 0.7946], ["O", "2i", 0.492, 0.8097, 0.0009], ["N", "2i", 0.1613, 0.8726, 0.3852], ["N", "2i", 0.3094, 0.9644, 0.1712], ["N", "2i", 0.3528, 0.7078, 0.2104], ["H", "2i", 0.0749, 0.8839, 0.4869], ["H", "2i", 0.3633, 0.0515, 0.1059], ["H", "2i", 0.4831, 0.4821, 0.8189], ["H", "2i", 0.451, 0.6443, 0.8854]], "relaxed_in": "r²SCAN+rVV10", "starting_structure": "a measured one from the Crystallography Open Database"}, "values": {"mean_charges_e": {"Na": 0.9, "C": 1.97, "O": -1.28, "N": -1.33, "H": 0.58}, "charges_of_unlike_sites_e": {"C1": 2.02, "C2": 1.95, "C3": 1.94, "H1": 0.52, "H2": 0.55, "H3": 0.62, "H4": 0.63}, "mean_basin_volumes_Å3": {"Na": 8.3, "C": 3.9, "O": 17.8, "N": 13.3, "H": 2.1}}, "ground_state": {"method": "r²SCAN+rVV10", "program": "our DFT code", "energy_above_hull_meV_per_atom": 5, "magnetic_order": "none"}, "notes_on_the_results": {"notes": ["The remaining notes are on the crystal's structure and ground state.", "Its volume ends 5% smaller than in the measured structure from which it began. The calculation leaves out thermal and zero-point expansion."]}, "run_times": {"this_property": ["Our DFT code, r²SCAN+rVV10 single point with Bader charges (30 atoms, 144 k-points): 16 s on 16 vCPUs (AMD EPYC)."]}}